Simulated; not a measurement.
{"reaction": "Zn(tBu)Cl → ZnCl + tBu", "what": "Loss of tBu from (tert-butyl)chlorozinc as a radical, in the gas", "ligands": {"tBu": "tert-butyl"}, "about": "Each species is calculated as one uncharged molecule in vacuum, in its lowest form found, whatever its form in a real solid, liquid or vapour. Molecules are chosen to fill series, and some have never been made.", "series": ["Loss of tBu from M(tBu)Cl as a radical, in the gas", "Loss of X from ZnClX as a radical, in the gas", "Loss of tBu from Zn(tBu)Z as a radical, in the gas"], "method": {"program": "The DFT code, in Gaussian basis sets, with all electrons and scalar relativity (X2C).", "structures": "Shapes, conformers and spins were searched with the learned potential OrbMol-v2. The lowest few of each spin were then relaxed in PBE0-D3(BJ), which also gave the harmonic vibrations. That used x2c-TZVPPall on C and H, and the energies' basis on other atoms.", "energies": "Single points on those structures, each with a search for lower electronic states, in x2c-TZVPPall (quadruple zeta from K on) with added diffuse functions, and with no counterpoise correction. Open shells are unrestricted, and so is a singlet where that lowers it. Each species has the spin that is lowest in ωB97M-V, which is the main method. ωB97M(2) is a double hybrid.", "CCSD(T)": "On restricted Hartree–Fock orbitals, in x2c-TZVPPall, plus MP2's change on going to x2c-QZVPPall with added diffuse functions. Hf to Hg instead have cc-pwCVTZ-PP and cc-pwCVQZ-PP, with core potentials. The valence is correlated, with any shells just under it, and the rest is frozen. It isn't extrapolated to a complete basis.", "thermal_terms": "An ideal gas at 1 bar, of rigid rotors with PBE0-D3(BJ)'s unscaled harmonic vibrations. The entropy of modes under about 100 cm⁻¹ is damped by Grimme's formula. Only one conformer counts, so entropies and free energies of floppy molecules are rough. All the methods share these terms, and the spin–orbit shift.", "charges_and_bond_orders": "Intrinsic charges and spin populations come from the DFT code's own form of intrinsic atomic orbitals, and bond orders are Wiberg–Mayer indices in similar orbitals.", "spin_orbit_coupling": "Only degenerate radicals' first-order lowering is counted, from their PBE0 orbitals, or for a free atom from the DFT code's built-in PBE atom."}, "check_against_measurements": "Bonds like this one missed the check: ωB97M-V puts the first bonds of ZnEt2, CdMe2 and HgMe2 15 to 26% over their measured values, and CCSD(T) is high too. On 36 measured main-group bond enthalpies (nearly all to H, halogens or alkyls, and none of them to Ga or In), ωB97M-V is off by a mean of 10 kJ/mol (3.1%), and passes the marks that were set beforehand.", "check_of_the_search": "Of 139 random reactions that were searched again, with 2.5 times the effort and other random starts, 0 of 263 species and 2 of 32 saddles came out over 4 kJ/mol lower. The largest fall in a barrier was 41 kJ/mol (13%). The reaction enthalpies moved by a mean of 0.1 kJ/mol (0.04%). That leaves out 1 whose repeat hadn't ended.", "doubts": ["Some of these results are doubtful; see the notes after them."], "products_less_reactants": {"enthalpy_at_298_K_kJ_per_mol": {"ωB97M-V": 256.3, "PBE0-D3(BJ)": 239.0, "r²SCAN-D4": 232.6, "ωB97M(2)": 266.8, "CCSD(T)": 281.7}, "agreement": "The 5 values agree on its sign. They span 49 kJ/mol, or 19% of ωB97M-V's.", "its_parts_kJ_per_mol": {"ωB97M-V electronic energy": 265.0, "spin–orbit shift": 0.0, "PBE0-D3(BJ) zero-point energy": -11.7, "heating to 298 K": 3.0}, "PBE0-D3(BJ)_entropy_at_298_K_J_per_mol_K": 184, "ωB97M-V_Gibbs_energy_at_1_bar_kJ_per_mol": {"298 K": 201, "500 K": 163, "700 K": 126}, "D3(BJ)_dispersion's_part_of_PBE0's_value_kJ_per_mol": 10.3}, "the_broken_bond_in_PBE0-D3(BJ)": {"ligand": "tBu", "distances_Å": {"Zn–C": 1.951}, "bond_order": 0.61, "relaxed_force_constant_N_per_m": 205, "ligand's_intrinsic_charge_e": -0.45, "ligand's_Bader_charge_e": -0.28, "electronic_energy_to_part_the_unrelaxed_fragments_kJ_per_mol": 286, "their_relaxation_afterwards_kJ_per_mol": {"the rest": -1, "the ligand": -37}}, "ceilings_on_the_rate": {"method": "A rough ceiling, as no path was searched: the equilibrium constant, times the rate at which the two products would rejoin if every collision of hard spheres 5 Å across did so, and at most kT/h. A barrier to rejoining, a change of spin or the need to line up makes the real rate lower, perhaps by powers of ten. It's the forward rate alone, in the high-pressure limit, so a small molecule at a reactor's pressure can be far slower, and a surface far faster. The rates aren't checked against measurements, and an error of 10 kJ/mol changes one 8-fold at 300 °C. The methods share their entropies, whose error can be tenfold too, and isn't in the spread.", "200 °C": {"log10_of_the_rate_per_s": {"ωB97M-V": -8.8, "PBE0-D3(BJ)": -6.9, "r²SCAN-D4": -6.2, "ωB97M(2)": -9.9, "CCSD(T)": -11.6}, "spread_across_methods_in_powers_of_ten": 5.4, "in_ωB97M-V": {"set_by": "the products' parting", "ΔH_kJ_per_mol": 255, "log10_of_the_prefactor_of_exp(−ΔH/RT)_per_s": 19.4}}, "300 °C": {"log10_of_the_rate_per_s": {"ωB97M-V": -3.9, "PBE0-D3(BJ)": -2.3, "r²SCAN-D4": -1.7, "ωB97M(2)": -4.8, "CCSD(T)": -6.2}, "spread_across_methods_in_powers_of_ten": 4.5, "in_ωB97M-V": {"set_by": "the products' parting", "ΔH_kJ_per_mol": 254, "log10_of_the_prefactor_of_exp(−ΔH/RT)_per_s": 19.3}}, "400 °C": {"log10_of_the_rate_per_s": {"ωB97M-V": -0.4, "PBE0-D3(BJ)": 0.9, "r²SCAN-D4": 1.4, "ωB97M(2)": -1.2, "CCSD(T)": -2.4}, "spread_across_methods_in_powers_of_ten": 3.8, "in_ωB97M-V": {"set_by": "the products' parting", "ΔH_kJ_per_mol": 253, "log10_of_the_prefactor_of_exp(−ΔH/RT)_per_s": 19.2}}}, "species": [{"species": "Zn(tBu)Cl", "name": "(tert-butyl)chlorozinc", "formula": "C4H9ClZn", "spin": "singlet", "starts_relaxed": {"by the learned potential": 24, "by DFT, until clearly higher": 1}, "in_PBE0-D3(BJ)": {"bonds_to_the_centre": [{"ligand": "tBu", "count": 1, "distances_Å": {"Zn–C": 1.951}, "bond_order": 0.61, "relaxed_force_constant_N_per_m": 205, "ligand's_intrinsic_charge_e": -0.45}, {"ligand": "Cl", "count": 1, "distances_Å": {"Zn–Cl": 2.098}, "bond_order": 0.41, "relaxed_force_constant_N_per_m": 233, "ligand's_intrinsic_charge_e": -0.73}], "angles_degrees": {"C–Zn–Cl": [180]}, "centre's_charge_e": {"intrinsic": 1.18, "Bader": 0.9}, "dipole_moment_D": 2.78, "highest_filled_level_eV": -7.36, "orbital_gap_eV": 6.64, "zero_point_energy_kJ_per_mol": 320.0, "entropy_at_298_K_J_per_mol_K": 373, "strongest_harmonic_infrared_bands_[cm⁻¹,km/mol]": [[416, 58], [1498, 29], [2999, 151], [3079, 66], [3112, 67]], "atoms_Å": "Zn 0.000 0.000 0.000; C 1.041 0.169 -2.648; C 1.293 0.743 -1.257; C 1.148 2.261 -1.299; C 2.704 0.380 -0.805; H 0.046 0.416 -3.025; H 1.771 0.586 -3.357; H 1.150 -0.918 -2.674; H 1.877 2.681 -2.006; H 0.156 2.574 -1.633; H 1.337 2.724 -0.327; H 2.942 0.784 0.182; H 2.865 -0.701 -0.773; H 3.436 0.796 -1.511; Cl -1.386 -0.798 1.358"}}, {"species": "ZnCl", "name": "zinc monochloride", "formula": "ClZn", "spin": "doublet", "⟨S²⟩_in_ωB97M-V": 0.753, "starts_relaxed": {"by the learned potential": 8, "by DFT, until clearly higher": 1}, "in_PBE0-D3(BJ)": {"bonds_to_the_centre": [{"ligand": "Cl", "count": 1, "distances_Å": {"Zn–Cl": 2.141}, "bond_order": 0.5, "relaxed_force_constant_N_per_m": 191, "ligand's_intrinsic_charge_e": -0.76}], "centre's_charge_e": {"intrinsic": 0.76, "Bader": 0.58}, "centre's_intrinsic_spin_population": 0.76, "dipole_moment_D": 2.68, "highest_filled_level_eV": -6.67, "orbital_gap_eV": 3.07, "zero_point_energy_kJ_per_mol": 2.2, "entropy_at_298_K_J_per_mol_K": 244, "strongest_harmonic_infrared_bands_[cm⁻¹,km/mol]": [[376, 42]], "atoms_Å": "Zn 0.000 0.000 0.000; Cl 0.016 0.738 2.009"}}, {"species": "tBu", "name": "tert-butyl radical", "formula": "C4H9", "smiles": "C[C](C)C", "spin": "doublet", "⟨S²⟩_in_ωB97M-V": 0.754}], "notes_on_the_results": {"doubts": ["ωB97M-V's reaction energy is 25 kJ/mol below CCSD(T)'s 290 (both electronic), so the main value is unsure."]}, "run_times": ["search over shapes, conformers and spins, with the learned potential OrbMol-v2, 3 runs (2 to 15 atoms): 9 to 37 s each on 4 vCPUs (AMD EPYC).", "PBE0-D3(BJ) relaxations and vibrations, in the DFT code (15 atoms): 129 s on 8 vCPUs (Intel Xeon).", "single points in four functionals, with PBE0's charges and bond orders, in the DFT code (15 atoms): 99 s on 8 vCPUs (AMD EPYC).", "PBE0-D3(BJ) relaxations and vibrations, in the DFT code, 2 runs (2 to 13 atoms): 14 to 42 s each on 4 vCPUs (AMD EPYC).", "single points in four functionals, with PBE0's charges and bond orders, in the DFT code, 2 runs (2 to 13 atoms): 10 to 39 s each on 4 vCPUs (AMD EPYC).", "CCSD(T) in a triple-zeta basis, and MP2 in a quadruple-zeta one, in the DFT code (15 atoms): 211 s on 16 vCPUs (AMD EPYC).", "CCSD(T) in a triple-zeta basis, and MP2 in a quadruple-zeta one, in the DFT code (2 atoms): 9 s on 4 vCPUs (AMD EPYC).", "CCSD(T) in a triple-zeta basis, and MP2 in a quadruple-zeta one, in the DFT code (13 atoms): 83 s on 8 vCPUs (AMD EPYC).", "PBE0-D3(BJ) single points of the two unrelaxed fragments, in the DFT code (2 atoms): 6 s on 4 vCPUs (AMD EPYC)."]}